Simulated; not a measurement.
{"formula": "Li3MnV4O12", "space_group": "P1", "property": "Bader charges", "method": {"name": "r²SCAN+U (U = 1.7 eV on Mn and 1 eV on V), with Bader's analysis of the density", "program": "our DFT code", "known_error": "In our tests on over 100 crystals, our DFT code's and VASP's mean charges of an element differed by 0.01 e in the median, and by about 0.3 e at most, in perchlorates, where our DFT code's match a calculation with all the electrons."}, "notes": ["Sites are numbered by element in the order of the structure's list, and are given only where an element's atoms differ by 0.05 e or more.", "A Bader charge is not an oxidation state: in a salt it's usually smaller, and in an alloy it also counts how the atoms share the space.", "Our own script averages the atoms' charges, and gives any maximum of the density on a bond between two like atoms of a non-metal or metalloid to those atoms.", "The remaining notes are on the crystal's structure and ground state.", "In our tests on oxides, the gap in r²SCAN with a U missed measured ones by 0.5 eV on average, and was about as often too wide as too narrow.", "r²SCAN+U can choose the wrong magnetic order, or give one to a crystal that really has none."], "structure": {"cell": {"a": 5.61, "b": 6.876, "c": 6.822, "alpha": 86.27, "beta": 74.87, "gamma": 74.89}, "sites": [["Li", "1a", 0, 0, 0], ["Li", "1a", 0.0249, 0.6672, 0.327], ["Li", "1a", 0.5284, 0.0974, 0.8804], ["Mn", "1a", 0.5104, 0.7924, 0.2068], ["V", "1a", 0.032, 0.4795, 0.8946], ["V", "1a", 0.4943, 0.2806, 0.3083], ["V", "1a", 0.5302, 0.6658, 0.7159], ["V", "1a", 0.9947, 0.1029, 0.5095], ["O", "1a", 0.1194, 0.9175, 0.3282], ["O", "1a", 0.1423, 0.2559, 0.9834], ["O", "1a", 0.2358, 0.218, 0.5152], ["O", "1a", 0.2771, 0.5607, 0.7123], ["O", "1a", 0.3925, 0.5221, 0.2287], ["O", "1a", 0.4237, 0.8438, 0.8965], ["O", "1a", 0.6097, 0.0752, 0.1443], ["O", "1a", 0.6373, 0.7569, 0.4875], ["O", "1a", 0.7419, 0.2753, 0.4429], ["O", "1a", 0.7775, 0.4786, 0.7857], ["O", "1a", 0.8941, 0.0074, 0.7386], ["O", "1a", 0.9074, 0.6514, 0.0821]], "relaxed_in": "r²SCAN+U (U = 1.7 eV on Mn and 1 eV on V)", "starting_structure": "a calculated one from the Alexandria database"}, "values": {"mean_charges_e": {"Li": 0.91, "Mn": 1.65, "V": 2.26, "O": -1.12}, "charges_of_unlike_sites_e": {"V1": 2.29, "V2": 2.15, "V3": 2.3, "V4": 2.29, "O1": -1.19, "O2": -1.02, "O3": -1.12, "O4": -1.07, "O5": -1.19, "O6": -1.1, "O7": -1.25, "O8": -1.06, "O9": -1.12, "O10": -1.08, "O11": -1.11, "O12": -1.11}, "mean_basin_volumes_Å3": {"Li": 3.5, "Mn": 9.6, "V": 7.7, "O": 16.2}}, "ground_state": {"method": "r²SCAN+U", "program": "our DFT code", "energy_above_hull_meV_per_atom": 50, "magnetic_order": "ferromagnetic"}, "run_times": {"this_property": ["Our DFT code, r²SCAN+U single point with Bader charges (20 atoms, 192 k-points, spin-polarised): 1.7 min on 16 vCPUs (Intel Xeon)."]}}